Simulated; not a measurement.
{"formula": "La2O3", "space_group": "R-3c", "property": "band gap", "method": {"name": "HSE06, without phonons or spin–orbit coupling, but for the values that name the coupling", "program": "dft"}, "notes": ["HSE06's band edges were sought on its k-mesh, at points where the ground state's bands lie at or near their edges, and where its own levels pointed to a narrower gap. So a place that symmetry doesn't fix is usually taken from those bands, and is only rough.", "Coordinates of k are in the reciprocal axes of the conventional cell."], "structure": {"cell": {"a": 6.251, "c": 15.628}, "sites": [["La", "12c", 0, 0, 0.1374], ["O", "18e", 0.2856, 0, 0.25]], "relaxed_in": "r²SCAN", "starting_structure": "a calculated one from the Alexandria database"}, "values": {"band_gap_eV": 5.16, "gap_type": "indirect", "valence_top_at": "near k = (0, 0.56, 0.45)", "conduction_bottom_at": "Γ", "least_direct_gap_eV": 5.48, "least_direct_gap_at": "near k = (0.1, 0.05, 0.04)", "band_gap_with_spin_orbit_eV": 5.15}, "measured": ["Measured on La2O3 (P-3m1): band gap 5.4 eV (single crystal, optical absorption edge).", "Measured on La2O3 (P-3m1): band gap 6.0 eV.", "Measured on La2O3 (hexagonal, P-3m1): band gap 5.8 eV.", "Measured on La2O3 (C-form, Ia-3): optical gap 5.6 eV (film, onset of strong absorption, UV absorption edge)."], "ground_state": {"method": "r²SCAN", "program": "dft", "energy_above_hull_meV_per_atom": 51, "band_gap_eV": 4.22, "magnetic_order": "none"}, "notes_on_the_results": {"notes": ["The gap with spin–orbit coupling is HSE06's, less the 0.01 eV that the coupling takes from the gap in r²SCAN on this structure.", "The remaining notes are on the crystal's structure and ground state.", "The crystal lies 51 meV per atom above another structure of this formula, one from the Materials Project in space group P-3m1."], "on_the_method": {"known_error": "In our tests on crystals other than halides to which it gave 4 to 6 eV, HSE06 missed 14 measured band gaps by 0.4 eV on average, nearly always too narrow, and 28 edges of absorption by as much, either way."}}, "run_times": {"this_property": ["HSE06 single point with band energies (10 atoms, 3×3×3 k-mesh, bands at 8 k-points): 16 s on 16 vCPUs (AMD EPYC).", "r²SCAN+SOC single point with band energies (10 atoms, 4×4×4 k-mesh, with a search for the band edges over many further k-points): 10 s on 16 vCPUs (AMD EPYC).", "Together these used 6.9 vCPU-minutes.", "Of these, the runs added for a study of the band edges with spin–orbit coupling (methods run: r²SCAN+SOC) used 2.7 vCPU-minutes.", "A calculation may also rest on runs that weren't added for it."]}}